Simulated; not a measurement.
{"formula": "BaYbCdSbP", "space_group": "Cmc2_1", "property": "Mössbauer parameters", "of": {"nucleus": "121Sb"}, "method": {"name": "r²SCAN+rVV10", "program": "dft", "known_error": "In our tests its isomer shifts missed 16 measured ones by 0.5 mm/s on average, and its quadrupole couplings missed 83 measured ones of various elements, three of them Sb's, by 10% in the median."}, "notes": ["The parameters are for atoms at rest. Velocities are for the γ ray of 37.13 keV. The coupling is eQVzz, for the ground level's tabulated quadrupole moment Q of −543 mb (Stone, IAEA, INDC(NDS)-0833, 2021).", "The isomer shift is against InSb, from the density at the nucleus by a straight line that is fitted to the measured shifts of 16 sites. In our tests that line put InSb itself at +0.47 mm/s, and not at zero. How well it ranks similar crystals hasn't been tested.", "Spin–orbit coupling is left out, which can move the gradients at and beside Yb and Sb. In our tests it moved some heavy elements' by next to nothing, and Bi's in Bi₂Se₃ by over half.", "The remaining notes are on the crystal's structure and ground state.", "r²SCAN binds trivalent Yb too weakly, by about 0.6 eV for each Yb atom beyond its usual error, and divalent YbCl₂ by 0.4, in our tests against measurement."], "caution": "The crystal's structure or ground state is in some doubt; see the notes after the results.", "values": {"sites": {"Sb": {"isomer_shift_mm_per_s": 0.99, "quadrupole_coupling_mm_per_s": 7.63, "Vzz_1e21_V_per_m2": -17.4, "asymmetry": 0.13, "Vzz_axis": "at 87° to its shortest bond (to Cd)"}}}, "structure": {"cell": {"a": 4.421, "b": 18.488, "c": 7.07}, "sites": [["Ba", "4a", 0, 0.1864, 0], ["Yb", "4a", 0, 0.0204, 0.2928], ["Cd", "4a", 0, 0.4099, 0.1348], ["Sb", "4a", 0, 0.1676, 0.5035], ["P", "4a", 0, 0.4509, 0.5061]], "relaxed_in": "r²SCAN+rVV10", "starting_structure": "a calculated one from the Open Quantum Materials Database"}, "ground_state": {"method": "r²SCAN+rVV10", "program": "dft", "energy_above_hull_meV_per_atom": 44, "magnetic_order": "none"}, "notes_on_the_results": {"notes": ["By Löwdin's projections, Sb's valence shell holds 1.55 s and 4.10 p electrons, of which the p orbital along the axis of Vzz holds 1.43 electrons, and the two across it 1.33 each on average. These counts move charge from anions to cations, so they compare only between sites with like neighbours, and to about 0.03 electron. In our tests an imbalance of under 0.2 electron followed the gradient poorly. In a few test crystals an s electron was worth about −19 mm/s of shift, and a p electron +1.", "The remaining notes are on the crystal's structure and ground state.", "r²SCAN puts ytterbium's filled 4f states too high, which often closes a gap. In that functional the crystal's electrons nearly fill whole bands, so the real one may well be a semiconductor.", "Spin–orbit coupling takes the ground state's density of states at the Fermi level from 0.18 to 2.98 per eV per atom. So large a change may come from a sharp peak, and is then unreliable."]}, "run_times": {"this_property": ["r²SCAN+rVV10 single point with electric field gradients, 2 runs (10 atoms): 38 s (756 k-points) and 2.5 min (1,600 k-points) on 16 vCPUs.", "r²SCAN+rVV10 single point (10 atoms, 360 k-points): 47 s on 16 vCPUs (Intel Xeon).", "Together these used 63 vCPU-minutes."]}}